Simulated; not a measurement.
{"formula": "Cs2KLuI6", "space_group": "Fm-3m", "property": "refractive index and optical absorption", "method": {"name": "r²SCAN+rVV10 by independent particles, moved to HSE06's gap, without excitons, local fields, phonons or spin–orbit coupling", "program": "dft", "known_error": "In our tests on 54 crystals with direct gaps over 1.2 eV, it missed the refractive index measured below the gap by 3% on average, while Abbe numbers were about a quarter too high, and absorption near the edge was often only half the measured."}, "notes": ["If p, d or f levels of I form a band edge, spin–orbit coupling mixes them, which can brighten a weak or forbidden transition, though not one that parity forbids.", "The onsets rest on HSE06's gap, which is too narrow in such halides, and leave out excitons, which lower a real edge and so take back part of that error. In our tests on five, that gap lay from 1.5 eV under the measured edge of absorption to 0.3 above it.", "The remaining notes are on the crystal's structure and ground state.", "The gap of a halide in r²SCAN+rVV10 is typically 25 to 35% too narrow, by our tests.", "With spin–orbit coupling a gap in r²SCAN+rVV10 is usually too narrow, so it needn't be nearer the real one than the gap without."], "caution": "Some of these results are doubtful; see the notes after them.", "values": {"refractive_index_at_long_wavelengths": 1.84, "electronic_permittivity": 3.37, "refractive_index_at_589_nm": 1.89, "abbe_number": 22, "onset_of_direct_absorption_at_1_per_μm_eV": 4.78, "onset_above_band_gap_eV": 0.23, "onset_of_direct_absorption_at_10_per_μm_eV": 4.91, "direct_absorption_at_589_nm_per_μm": 0, "efficiency_of_an_ideal_solar_cell_0.5_μm_thick_by_direct_absorption_percent": 0.0}, "structure": {"cell": {"a": 12.41}, "sites": [["Cs", "8c", 0.25, 0.25, 0.25], ["K", "4a", 0, 0, 0], ["Lu", "4b", 0.5, 0.5, 0.5], ["I", "24e", 0.263, 0, 0]], "relaxed_in": "r²SCAN+rVV10", "starting_structure": "a guess, made by putting other elements into another crystal's structure, and relaxing or resizing it with learned potentials"}, "ground_state": {"method": "r²SCAN+rVV10", "program": "dft", "energy_above_hull_meV_per_atom": 39, "magnetic_order": "none"}, "notes_on_the_results": {"notes": ["Every transition is moved up by 0.63 eV, which makes the least direct gap 4.55 eV, as in HSE06. That is also its band gap.", "The transition across r²SCAN+rVV10's least direct gap, at Γ, is forbidden or nearly so: its Kane energy 2|p|²/m is under 0.01 eV. The first transition at that point whose mean Kane energy is 1 eV or more lies 0.25 eV higher.", "Up to 12 eV, the mean ε₂, smoothed by 0.1 eV, has peaks of 4.8 at 5.3 eV, 5.8 at 7.2 eV, 6.1 at 7.9 eV and 5.0 at 8.5 eV.", "Spin–orbit coupling, which is left out, narrows the least direct gap by 0.25 eV, and may move the onsets by as much."]}, "run_times": {"this_property": ["HSE06 single point with band energies (10 atoms, 16 k-points, bands at 2 k-points): 71 s on 16 vCPUs (Intel Xeon).", "r²SCAN+rVV10 single point with independent-particle optics (10 atoms, 4×4×4 k-mesh, 160 bands, k·p interpolation between the k-points): 85 s on 4 vCPUs (Intel Xeon).", "r²SCAN+rVV10 single point with independent-particle optics (10 atoms, 4×4×4 k-mesh, 1 k-point for the optics, 40 empty bands): 56 s on 4 vCPUs (Intel Xeon).", "Together these used 28 vCPU-minutes."]}}